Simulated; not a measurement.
{"formula": "TeSe2", "space_group": "R-3m", "property": "point defect", "of": {"defect": "interstitial Te"}, "method": {"name": "r²SCAN+rVV10 supercell at one k-point, searched from several starting structures in PBEsol, corrected for its size, and set against HSE06's band edges", "program": "VASP 6.6.1, with our DFT code for the band edges and the permittivity, and pydefect 0.10.1 for the correction", "known_error": "This sort of defect wasn't checked systematically, but donors' levels deeper than 0.1 eV were 0.4 eV from measured ones on average, and anion vacancies' 0.6 eV; formation energies were 0.5 eV off for Schottky and Frenkel pairs, nearly all in halides, and a like calculation of neutral oxygen vacancies was 0.8 eV off."}, "notes": ["Only the nearest neighbours are listed, so longer bonds may be left out.", "The remaining notes are on the crystal's structure and ground state.", "The ground state's two gaps alone don't show whether spin–orbit coupling has inverted the bands.", "With spin–orbit coupling a gap in r²SCAN+rVV10 is usually too narrow, unless the bands are inverted, so it needn't be nearer the real one than the gap without."], "caution": "Some of these results are doubtful; see the notes after them.", "values": {"host_band_gap_eV": 0.41, "stable_charges": [4, 3, 2, 1, 0], "further_charges_may_be_stable": true, "transition_levels": [{"charges": "+4/+3", "above_valence_band_eV": 0.39, "below_conduction_band_eV": 0.02, "kind": "shallow donor"}, {"charges": "+3/+2", "above_valence_band_eV": 0.4, "below_conduction_band_eV": 0.01, "kind": "shallow donor"}, {"charges": "+2/+1", "above_valence_band_eV": 0.4, "below_conduction_band_eV": 0.0, "kind": "shallow donor"}, {"charges": "+1/0", "above_valence_band_eV": 0.41, "below_conduction_band_eV": 0.0, "kind": "shallow donor"}], "formation_energy_with_fermi_level_at_valence_band_top_eV": {"+4": -0.35, "+3": 0.04, "+2": 0.44, "+1": 0.85, "0": 1.25}, "formation_energy_with_fermi_level_in_mid_gap_eV": 0.47, "growth_for_these_energies": {"favours_the_defect": "most", "chemical_potentials_from_elements_at_0_K_eV": {"Te": -0.03}, "in_equilibrium_with": ["the phases into which the crystal would decompose, in its place", "elemental Se", "solid TeSe from the Materials Project"]}}, "structure": {"cell": {"a": 3.937, "c": 18.792}, "sites": [["Te", "3a", 0, 0, 0], ["Se", "6c", 0, 0, 0.2448]], "relaxed_in": "r²SCAN+rVV10", "starting_structure": "a calculated one from the Alexandria database"}, "ground_state": {"method": "r²SCAN+rVV10", "program": "our DFT code", "energy_above_hull_meV_per_atom": 19, "magnetic_order": "none"}, "notes_on_the_results": {"notes": ["Charges from +4 to 0 were calculated, in a supercell of 48 atoms whose images lie 11.0 Å apart. There, at one mean-value k-point, away from Γ, VASP relaxed 23 defect structures with PBEsol, and then, with r²SCAN+rVV10, the best at each charge that the defect held. A relaxation stops, often at its first step in the second functional, once it is predicted to gain under 4 meV more in the first or 8 meV in the second, and that gain is counted. One that runs out of steps may have up to 50 meV left. The size correction (after Kumagai and Oba) uses a static permittivity of 10 to 165 by axis, from our DFT code's perturbation theory with r²SCAN. That functional gives this crystal a direct gap of only 0.25 eV, so the permittivity is a rough one, from a coarse k-mesh that avoids the points of high symmetry.", "Aligned by the mean electrostatic potential, HSE06's valence-band top lies 0.11 eV below r²SCAN+rVV10's, and its conduction-band bottom 0.08 eV above r²SCAN+rVV10's, whose gap is 0.22 eV with the supercell's settings. These values leave out spin–orbit coupling, which narrows the ground state's gap by 0.12 eV. Unless it is said below, a deep level stays put while those edges move, so its depth changes by that edge's shift.", "The level (+4/+3) is shallow: no deeper state of its electron was found by a search that began in PBEsol, and a hydrogen-like model with a calculated band mass of 0.12 free-electron masses binds it by roughly 0.016 eV. The level (+3/+2) is shallow: no deeper state of its electron was found by a search that began in PBEsol, and a hydrogen-like model with a calculated band mass of 0.12 free-electron masses binds it by under 0.01 eV. The level (+2/+1) is shallow: no deeper state of its electron was found by a search that began in PBEsol, and a hydrogen-like model with a calculated band mass of 0.12 free-electron masses binds it by under 0.01 eV. The level (+1/0) is shallow: no deeper state of its electron was found by a search that began in PBEsol, and a hydrogen-like model with a calculated band mass of 0.12 free-electron masses binds it by under 0.01 eV.", "At a charge of +4, it has 6 Se at 2.62 to 2.97 Å.", "At a charge of +2 it or the atoms near it can rearrange, but the best such structure that was found misses being stable by 0.27 eV where it comes nearest: it has 5 Se at 2.56 to 3.09 Å, and one Se atom has moved 1.3 Å away from it.", "These energies put the crystal 15 meV per atom above its competing phases of other formulas, which is within the functional's error, so it is taken as level with them, which narrows the chemical potentials' range or fixes them. From its element at 0 K, whatever else that would form, it costs 0.03 eV less.", "No run was made at a negative charge, since the search stops where PBEsol shows no level of the defect's own for more electrons, so such a state isn't ruled out. The search stops at a charge of +4, though the defect has more electrons to lose. So a level may be missing, and the formation energy too high where the Fermi level is low.", "With the Fermi level less than 0.09 eV above the valence-band top its energy is below zero, so it would form until it had pushed the Fermi level back.", "The remaining notes are on the crystal's structure and ground state.", "The crystal lies 19 meV per atom above another structure of this formula, one from the Materials Project in space group C2, whose strongest bonds, judged by their lengths, form chains.", "In r²SCAN+rVV10, a gap as narrow as this crystal's is often half the real one, or less."]}, "run_times": {"this_property": ["Our DFT code, r²SCAN single point, 2 runs (3 atoms): 6 s (108 k-points) and 6 s (500 k-points) on 4 vCPUs (AMD EPYC).", "Our DFT code, r²SCAN single point with band energies, 5 runs (3 atoms, 256 k-points): from 5 s (bands at 15 k-points) to 9 s (bands at 156 k-points) on 4 vCPUs (AMD EPYC), summing to 31 s.", "Our DFT code, HSE06 single point with band energies, 2 runs (3 atoms, 196 k-points, bands at 3 k-points): 26 to 27 s each on 16 vCPUs (AMD EPYC).", "Our DFT code, r²SCAN DFPT permittivity and Born charges with their ground state (3 atoms, 108 k-points): 91 s on 4 vCPUs (AMD EPYC).", "Our DFT code, r²SCAN DFPT Γ-point phonons with their ground state (3 atoms, 108 k-points): 2.6 min on 4 vCPUs (AMD EPYC).", "pydefect, finite-size charge corrections, 22 runs: 2 to 4 s each on 4 vCPUs, summing to 76 s.", "Its runs, timed or not, include those on the perfect crystal, and any on an element, but not those behind its hull of competing phases."]}}